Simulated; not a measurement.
{"step": "SiF(CH3)3* → Si(CH3)3* + F*", "face": "Ru(0001)", "about": "Part of a network of reactions for the thermal atomic layer deposition of Ru on itself. The slab was cut from the crystal at rev-vdW-DF2's lattice (a = 2.711, c = 4.276 Å), and is 6.4 Å thick, with its lowest 50% of atoms held. In rev-vdW-DF2's tests of this slab with Cl, CO and an adatom, a finer k-mesh than the energies' moved an energy of adsorption by up to 0.01 eV (0.5%), a wider cell (where the site was the same) by 0.01 eV (0.6%), and more held layers by 0.07 eV (3.3%), where the percentages are of those energies' mean size.", "method": "Plane-wave PAW DFT in our DFT code. rev-vdW-DF2 made the structures and vibrations, from starts that learned potentials proposed, and r²SCAN+rVV10, optB88-vdW and RPBE are single points on those structures. optB88-vdW is close kin to rev-vdW-DF2, so their agreement shows little, and RPBE has no dispersion, so it binds large fragments too weakly. A star marks what is adsorbed. Each fragment is alone in its cell on a clean face, where a film that grows is crowded and rough. Energies are electronic, with no zero-point energy unless they say so. The slab is Ru64, with its lowest 32 atoms held, in a cell of 1.02 nm² by 25 Å, with a dipole correction. Its k-mesh is 2×2 shifted for structures and 3×3 shifted for energies, which are extrapolated from a Gaussian smearing of 0.2 eV. Each energy had a search for lower electronic states. rev-vdW-DF2's also tested for a magnet, and the other methods have spin only where it found one. Wavenumbers are with the slab held still, so by the reduced mass the stretch of a bond to one of its atoms is too low, by up to about half where that atom is much the lighter. Reactants and products are each at their lowest found, and apart, from runs that aren't among those timed here. For a metal complex that any cycle doses, a whole silane, H2, O2, O3 and N2O, that is only among the forms in which it lands from the gas. Free molecules and solids were relaxed in rev-vdW-DF2 too, in cells and meshes of their own, and each method has one cutoff for them and the slab. Atoms count as bonded within 1.22 times the sum of their covalent radii plus 0.1 Å, and hollows of different stacking aren't told apart.", "search": "The learned potential PET-MAD began 36 scans and 80 guesses with the bonds half made, and refined the lowest. Another learned potential climbed from 32 copies of the lowest tops. DFT tried 2 of the lowest paths, and a lower one may exist. Moves between sites and conformers are taken to be faster than the step. One calculator jumped between all these structures, which is the likely cause of any warning on its trajectory's energy.", "known_errors": ["Against 15 barriers of small molecules on Ru, Rh, Ir and NiAl, derived from measurements (three are those of functionals that match molecular beams, one of them RPBE), the mean absolute error was 0.41 eV (46% of the mean size) in rev-vdW-DF2, 0.50 (55%) in r²SCAN+rVV10, 0.35 (39%) in optB88-vdW and 0.16 (18%) in RPBE. On average rev-vdW-DF2 put the 7 from the gas 0.56 eV (77%) too low, the 5 splittings on the surface 0.29 eV (31%) too low and the 3 recombinations 0.28 eV (22%) too high. In rev-vdW-DF2, 29 differences between them of over 0.2 eV (0.87 on average) were 58% off, and 86% had the right sign. So rev-vdW-DF2 missed our pass mark (0.2 eV and 25%, with differences under 50% off and 85% right in sign). RPBE met it. Trends between faces are barely tested. No measured case had a halogen, a precursor or a large ligand, or was on Mo or a silicide.", "A random 162 steps were searched again on PET-MAD alone, about three times as hard and from another seed. In rev-vdW-DF2 its top was over 0.1 eV lower (about 14% of a typical barrier) in 24, and that much higher in 11. Only 10 of the lower ones were converged saddles that lead to the products, and those were at most 0.5 eV lower.", "As a test of the program alone, VASP made r²SCAN+rVV10 single points on the same structures for 1099 steps of smaller fragments without spin. Its barriers differed from our DFT code's by a mean 0.004 eV (0.6% of their mean size), and by at most 0.03."], "outcome": "On the lowest proposed path DFT couldn't converge this step's saddle, so the barrier is only an estimate, which may be too high or too low. The top is no stationary point: DFT relaxed it with its reacting coordinates held where PET-MAD's path was highest, and with springs on any other bond within the adsorbate that was about to part. Its distances from the slab were held too, as a first relaxation slid away from that point or was otherwise unsound. ", "reaction_energy_eV": {"rev-vdW-DF2": 0.26, "r²SCAN+rVV10": 0.09, "optB88-vdW": 0.48, "RPBE": 0.94, "range": "0.85 eV, 192% of their mean size (0.39 eV without RPBE)", "signs": "agree"}, "in_rev-vdW-DF2": {"apart": {"SiF(CH3)3*": "no bond to the slab", "Si(CH3)3*": "C to 1 Ru (×2); Si to 3 Ru", "F*": "F to 3 Ru"}, "at_the_top": {"bonds_to_the_slab_Å": {"Si5–Ru(s)": [2.48, 3.03], "F14–Ru(s)": [2.21]}, "own_bonds_Å": {"C1–Si5": 1.9, "Si5–C6": 1.89, "Si5–C10": 1.98, "Si5–F14": 1.99}, "bader_charge_e": -0.33, "bader_charges_e": {"C1": -0.69, "Si5": 2.37, "F14": -0.74}, "work_function_eV": {"clean": 5.3, "with_it": 4.8}, "d_band_centre_of_the_bonded_atoms_when_clean_eV": -1.46, "largest_move_of_a_slab_atom_Å": 0.08, "wavenumbers_cm-1": "78i 27 36 58 63 129 140 148 171 187 248 272 290 319 346 523 599 644 661 677 736 794 804 832 1229 1234 1249 1308 1380 1385 1393 1398 1412 2556 2869 2922 2935 2942 2992 3022 3036 3039", "structure_Å": "C1 0.00 0.00 3.11; H2 -0.72 -0.65 2.59; H3 0.97 -0.52 3.15; H4 -0.39 0.09 4.14; Si5 0.07 1.76 2.39; C6 0.83 3.08 3.51; H7 0.45 2.93 4.54; H8 0.51 4.08 3.18; H9 1.93 3.05 3.54; C10 -1.81 2.26 2.71; H11 -2.17 1.57 3.49; H12 -1.86 3.30 3.06; H13 -2.65 2.18 1.95; F14 1.94 1.30 1.85; Ru(s) 0.89 2.09 0.07; Ru(s) -1.80 2.11 0.04"}}, "notes": ["SiF(CH3)3* is taken as it lands from the gas, with no full bond from its Si to the slab. A form with one may be much lower, and may be the one in which it lands on another face.", "In RPBE the reactant lies above the free molecule at this structure, so that method's rates here mean little."], "run_times": ["a search for a fragment's poses with the learned potential PET-MAD (78 atoms): 551 s on 16 vCPUs (Intel Xeon).", "a search for a step's saddles with the learned potential PET-MAD (78 atoms): 3,916 s on 16 vCPUs (Intel Xeon).", "rev-vdW-DF2 search for a saddle and its ends in our DFT code, with the learned potential PET-MAD choosing the steps (78 atoms): 14,394 s on 16 vCPUs (Intel Xeon).", "rev-vdW-DF2 relaxation of a slab in our DFT code (64 atoms): 29 s on 16 vCPUs (AMD EPYC).", "rev-vdW-DF2 single point on a slab in our DFT code, with a search for lower electronic states, 3 runs (64 to 78 atoms): 18 to 327 s each on 16 vCPUs (AMD EPYC).", "r²SCAN+rVV10 single point on a slab in our DFT code, with a search for lower electronic states, 2 runs (64 to 78 atoms): 115 to 214 s each on 16 vCPUs (AMD EPYC).", "optB88-vdW single point on a slab in our DFT code, with a search for lower electronic states, 2 runs (64 to 78 atoms): 35 to 119 s each on 16 vCPUs (AMD EPYC, Intel Xeon).", "RPBE single point on a slab in our DFT code, with a search for lower electronic states, 2 runs (64 to 78 atoms): 31 to 112 s each on 16 vCPUs (AMD EPYC, Intel Xeon).", "searches for saddles and their ends with a learned potential, and not DFT (78 atoms): 18 s on one shared H100.", "rev-vdW-DF2 relaxation of a held top in our DFT code, with the learned potential PET-MAD choosing the steps (78 atoms): 132 s on 16 vCPUs (AMD EPYC).", "rev-vdW-DF2 force constants of an adsorbate by finite differences in our DFT code, 3 runs (78 atoms): 418 to 573 s each on 16 vCPUs (AMD EPYC, Intel Xeon)."]}